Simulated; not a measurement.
{"formula": "Cs5PdAs2", "space_group": "P6_3/mmc", "property": "orbital make-up of the electronic states", "method": {"name": "r²SCAN+rVV10, with Löwdin's projections of the states", "program": "our DFT code", "known_error": "In our tests on 61 crystals, our DFT code and VASP agreed within 0.05 eV on a centre and 1 point on a share nine times in ten, but another choice of orbitals often changes a share by 10 to 60% of itself, and typically moves a centre by 0.1 eV, or by 0.3 for an early metal's d and 0.7 for a metal's p."}, "notes": ["Our DFT code projects the states on free atoms' orbitals, made orthogonal by Löwdin's method, and our own script averages over energy, so counts and shares are approximate.", "A shell's centre is the mean energy of the middle 80% of its filled states, over all its element's atoms, and its marks are the means around their 10% and 90% points. Its count includes its share of the bonds, so a formally empty shell has one too.", "Energies are from the Fermi level, and states are counted down to −12 eV, or −17 for Cs 5p, As 4s and As 4p. A shell may have gaps between its marks, so its centre is a mean and needn't be a level. Weight in a distant band can pull a mark far out, and the centre too.", "Densities of states are of both spins, and are converged to about 5%, except beside narrow peaks and in dips. Those at the Fermi level are averaged over about 0.1 eV, so beside a steep edge they take in its tail.", "The empty d shell of Cs isn't projected on, though those of Ca, Sr and Ba are. So the other atoms' figures take in part of that weight, and can read up to about a fifth higher than they would beside one of those three.", "The rest of the states lies in shells that aren't named, such as most elements' outer s, or in no orbital, as between the atoms. Most metals' empty p shells aren't projected on, so their neighbours' counts and shares take in part of that weight.", "These states are calculated without spin–orbit coupling, which would split Cs 5p.", "The remaining notes are on the crystal's structure and ground state.", "r²SCAN+rVV10 can give a metal moments that are too large, or that the real one lacks, and can choose the wrong order."], "caution": "The crystal's structure or ground state is in some doubt; see the notes after the results.", "structure": {"cell": {"a": 6.121, "c": 20.097}, "sites": [["Cs", "2c", "1/3", "2/3", 0.25], ["Cs", "4e", 0, 0, 0.1536], ["Cs", "4f", "1/3", "2/3", 0.0507], ["Pd", "2d", "1/3", "2/3", 0.75], ["As", "4f", "1/3", "2/3", 0.6286]], "relaxed_in": "r²SCAN+rVV10", "starting_structure": "a calculated one, made by putting other elements into a structure from the Materials Project or the Crystallography Open Database and relaxing it with the learned potential PET-OMat"}, "values": {"filled_shells": {"Cs 5p": {"electrons_per_atom": 5.9, "centre_eV": -10.21, "lower_mark_eV": -10.9, "upper_mark_eV": -9.6}, "Pd 4d": {"electrons_per_atom": 9.4, "centre_eV": -2.2, "lower_mark_eV": -3.1, "upper_mark_eV": -1.1}, "As 4s": {"electrons_per_atom": 1.8, "centre_eV": -9.49, "lower_mark_eV": -10.9, "upper_mark_eV": -8.3}, "As 4p": {"electrons_per_atom": 4.5, "centre_eV": -1.24, "lower_mark_eV": -3.0, "upper_mark_eV": -0.3}}, "states_at_the_fermi_level_per_eV_per_atom": 0.6, "mean_states_per_eV_per_atom_in_ranges_from_the_fermi_level": {"−1.5 to 0 eV": 0.83, "−0.3 to 0 eV": 0.68, "0 to 0.3 eV": 0.41, "0 to 1.5 eV": 0.26}, "shares_at_the_fermi_level_percent": {"As 4p": 56, "Pd 4d": 24, "the rest": 19}, "states_at_the_fermi_level_per_eV_per_atom_of_its_element": {"Pd 4d": 1.15, "As 4s": 0.005, "As 4p": 1.35}}, "ground_state": {"method": "r²SCAN+rVV10", "program": "our DFT code", "energy_above_hull_meV_per_atom": 0, "magnetic_order": "ferromagnetic", "kind_of_order_is_decided_in_this_method": false}, "notes_on_the_results": {"notes": ["Within 1.5 eV of the Fermi level the density of states, per eV and atom and averaged over about 0.1 eV, is highest (1.67) at −1.00 eV. It stays above half of that from −1.53 to −0.88 eV, which reaches beyond those 1.5 eV. Within 1.5 eV of the Fermi level it is lowest (0.022) at +0.45 eV.", "The remaining notes are on the crystal's structure and ground state.", "The magnetic order is undecided, since the lowest states are too close to rank with confidence."]}, "run_times": {"this_property": ["Our DFT code, r²SCAN+rVV10 single point with density of states (16 atoms, 147 k-points, 676-point k-mesh for the density of states, spin-polarised): 2.4 min on 16 vCPUs (Intel Xeon)."]}}